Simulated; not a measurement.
{"molecule": "TeF6", "what": "The cross section and rate for the ionisation of tellurium hexafluoride by electrons, with its polarisability, in the gas", "formula": "F6Te", "about": "Each species is calculated as one molecule in vacuum, in its lowest form found. Molecules are chosen to fill series, and some have never been made.", "series": ["The ions of MF6, in the gas", "The ions of TeFₙ, in the gas"], "method": {"structure": "The lowest form found of the neutral, a singlet, from starts that the learned potential OrbMol-v2 proposed. It was relaxed in ωB97X-D3(BJ), in PySCF.", "cross_section": "The binary-encounter-Bethe (BEB) model of Kim and Rudd (Phys. Rev. A 50, 3954), a formula with no fitted constant, on the binding and kinetic energies of Hartree–Fock orbitals from PySCF 2.15.1. Those are in def2-TZVP. The level with the largest share (100%) of the orbital that ωB97X-D3(BJ)'s ion lacks is moved to ωB97M-V's vertical ionisation energy, as is any that lies above that, and the others keep Hartree–Fock's energies, which are often too deep. The rates depend strongly on those levels, so they're rougher than the peak. It's the total over all the ions that a collision gives, but leaves out excitation followed by autoionisation. Orbitals of like energies are listed together. Atoms beyond Ne have that basis uncontracted, and SBKJC core potentials, after Huo and Kim (Chem. Phys. Lett. 319, 576). Ionisation from those cores is left out.", "on_G₀W₀'s_levels": "The same sum, on ωB97X-D3(BJ)'s orbitals in that basis, with their binding energies from PySCF's G₀W₀ (density-fitted, by analytic continuation), and with no level moved. Each estimates a band of the photoelectron spectrum, without spin–orbit coupling, though beyond about 20 eV a real band often breaks up into satellites. Levels that DFT puts deeper than 40 eV only keep DFT's energies, and are marked so. A level's make-up is Löwdin's, in the free atoms' orbitals.", "dipole_and_polarisability": "ωB97M-V without its VV10 term, in PySCF, with all electrons in x2c-TZVPPall and diffuse functions. The polarisability is the electronic part alone, from the dipole in small static fields."}, "checks_against_measurements": ["On 13 measured peak cross sections of main-group molecules (etchants, CO2 and halides of Si, Ga, Ge and Sn), BEB on Hartree–Fock's levels is off by a mean of 1.54 Å² (20.6%), and it misses the limits that were set beforehand (20% in values, 50% in their differences, and 85% of those with the right sign). Its mean signed error is -9.8%, and its largest is 3.71 Å². Its differences between related molecules are 38% off, and 10 of the 11 that are clearly not zero have the right sign. On those 13, BEB on G₀W₀'s levels is off by 22.7%, and misses the limits too. On 7 more (alcohols, oxides of nitrogen and C2H2), which are too few to judge, the two are off by 12.5% and 20.6%, or 16.1% and 19.5% with a rough value for SiMe4.", "The rates, and the cross sections away from the peak, aren't checked.", "On 240 measured photoelectron bands up to 20 eV, of 50 small closed-shell molecules with no metal (matched in order), G₀W₀ is off by a mean of 0.24 eV (1.6%) and at most 1.0 eV, which passes the limit of 3% that was set beforehand. On 58 measured first bands of closed shells, many with heavy atoms, G₀W₀ is off by a mean of 0.15 eV (1.3%) and at most 0.5 eV, which passes the limit of 3% that was set beforehand. Radicals' aren't checked.", "On 16 measured polarisabilities (of hydrides, halides, three metallocenes and OsO4), ωB97M-V is off by a mean of 0.31 Å³ (3.6%), which passes the limit of 6% that was set beforehand, as do its trends. It had no case like this one, so this counts as unchecked."], "doubts": ["Some of these results are doubtful; see the notes after them."], "vertical_ionisation_energy_eV": {"ωB97M-V": 15.71, "PBE0-D3(BJ)": 15.15, "r²SCAN-D4": 14.38, "B2GP-PLYP-D3(BJ)": 15.52, "CCSD(T)": 16.12}, "Hartree–Fock_orbitals_[binding_eV,kinetic_eV,electrons]": [[18.8, 91.4, 6, "moved to the ionisation energy"], [19.0, 84.9, 4], [19.5, 86.1, 12], [20.8, 77.4, 6], [22.5, 69.7, 6], [26.9, 59.9, 2], [44.8, 104.7, 10], [46.6, 89.2, 2], [717.5, 1013.4, 12]], "BEB_cross_section_Å²": {"20 eV": 0.371, "30 eV": 2.78, "50 eV": 5.91, "70 eV": 7.43, "100 eV": 8.28, "200 eV": 7.93, "500 eV": 5.4, "1000 eV": 3.48}, "its_peak": {"eV": 126, "Å²": 8.42}, "BEB_rate_coefficient_for_Maxwellian_electrons_m³_per_s": {"kT = 2 eV": {"value": 7e-18, "with_the_methods'_highest_and_lowest_ionisation_energies": [5.9e-18, 1.3e-17]}, "kT = 3 eV": {"value": 1.6e-16, "with_the_methods'_highest_and_lowest_ionisation_energies": [1.5e-16, 2.3e-16]}, "kT = 5 eV": {"value": 2.6e-15, "with_the_methods'_highest_and_lowest_ionisation_energies": [2.4e-15, 3.1e-15]}, "kT = 10 eV": {"value": 2.7e-14, "with_the_methods'_highest_and_lowest_ionisation_energies": [2.6e-14, 2.9e-14]}}, "on_G₀W₀'s_levels": {"G₀W₀_levels_[binding_eV,kinetic_eV,electrons,make-up]": [[16.2, 93.5, 6, "100% F 2p"], [17.1, 87.4, 16, "98% F 2p"], [18.2, 76.5, 6, "99% F 2p"], [20.2, 70.5, 6, "78% F 2p"], [24.4, 62.6, 2, "49% F 2p, 28% Te 5s"], [37.9, 109.8, 4, "99% F 2s"], [38.7, 102.4, 6, "85% F 2s"], [40.3, 83.8, 2, "74% F 2s, 21% Te 5s"], [675.5, 1012.9, 12, "100% F 1s", "DFT's"]], "BEB_cross_section_Å²": {"20 eV": 0.808, "30 eV": 3.82, "50 eV": 7.33, "70 eV": 8.93, "100 eV": 9.75, "200 eV": 9.13, "500 eV": 6.13, "1000 eV": 3.93}, "its_peak": {"eV": 118, "Å²": 9.84}, "BEB_rate_coefficient_for_Maxwellian_electrons_m³_per_s": {"kT = 2 eV": 1.2e-17, "kT = 3 eV": 2.7e-16, "kT = 5 eV": 3.8e-15, "kT = 10 eV": 3.6e-14}, "agreement": "Its first level, at 16.22 eV, is 3% above ωB97M-V's vertical ionisation energy without its spin–orbit shift. Its peak is 17% above that on Hartree–Fock's levels, and its rate at kT = 3 eV is 62% above theirs."}, "in_ωB97M-V": {"dipole_moment_D": 0.0, "mean_polarisability_Å³": 5.91}, "atoms_in_ωB97X-D3(BJ)_Å": "Te 0.000 0.000 0.000; F 0.979 -0.919 -1.245; F -0.978 0.920 1.245; F 1.513 0.263 0.998; F -0.322 -1.562 0.899; F 0.322 1.562 -0.900; F -1.513 -0.263 -0.998", "notes_on_the_results": {"doubts": ["ωB97M-V is 0.41 eV from CCSD(T) for the vertical ionisation energy, so the main value is unsure.", "CCSD(T) is unsure, since its triples move it by 0.70 eV for the vertical ionisation energy."]}, "run_times": ["ωB97X-D3(BJ) relaxations of a neutral species, with its vibrations, and its single points in four functionals and with spin–orbit coupling, and its ions at that structure, its Hartree–Fock orbitals and its dipole in small fields, in PySCF (7 atoms): 551 s on 8 vCPUs (AMD EPYC).", "ωB97X-D3(BJ) single points of a neutral and its cation, with the neutral's Hartree–Fock orbitals and G0W0 levels, in PySCF (7 atoms): 89 s on 4 vCPUs (AMD EPYC)."]}